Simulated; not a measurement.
{"formula": "Ba2As3", "space_group": "P2_1/c", "property": "relaxed structure and formation energy", "method": {"name": "r²SCAN+rVV10", "program": "dft"}, "notes": ["A learned potential took the relaxation's first steps, and DFT finished it. No distortion of lower symmetry was looked for, except any that an order of spins or orbitals brings, so the crystal may be unstable against one.", "The hull is built from a list of measured and predicted phases of these elements, in the same method. Most of those were relaxed by a learned potential and then loosely by DFT, which in a few left the potential's cell as it was.", "A label such as Ba1 counts that element's sites, in the structure's order.", "The formation energy is relative to bcc Ba and grey As."], "caution": "Some of these results are doubtful; see the notes after them.", "values": {"formation_energy_eV_per_atom": -1.14, "energy_above_hull_meV_per_atom": 7, "cohesive_energy_eV_per_atom": 3.87, "band_gap_eV": 0.84, "gap_is_direct": false, "least_direct_gap_eV": 0.87, "density_g_per_cm3": 5.39, "volume_Å3_per_atom": 30.79, "magnetic_order": "none", "dimensions_of_bonding": 3, "is_polar": false, "nearest_neighbours_Å": {"As–As": 2.48, "Ba–As": 3.23}, "neighbours": {"Ba1 and Ba4": "9 As at 3.23 to 3.71 Å [more As from 4.00 Å]", "Ba2": "8 As at 3.28 to 3.55 Å", "Ba3": "8 As at 3.40 to 3.68 Å", "As1 and As6": "2 As at 2.48 to 2.49 Å (118 to 119° apart) and 6 Ba at 3.30 to 3.62 Å", "As2 and As5": "2 As at 2.49 to 2.64 Å (106 to 109° apart) and 5 Ba at 3.23 to 3.71 Å", "As3 and As4": "1 As at 2.48 to 2.49 Å and 6 Ba at 3.27 to 3.68 Å"}, "shortest_distances_of_other_pairs_Å": {"Ba–Ba": 3.88}, "lowest_mixture_of_other_formulas": [{"formula": "Ba3As4", "space_group": "Fdd2", "share_of_atoms": 0.7, "formation_energy_eV_per_atom": -1.213, "structure_is_by_analogy": true}, {"formula": "BaAs2", "space_group": "Pc", "share_of_atoms": 0.3, "formation_energy_eV_per_atom": -0.992, "structure_is_from": "the Materials Project"}], "energy_above_that_mixture_meV_per_atom": 7}, "structure": {"cell": {"a": 6.57, "b": 12.614, "c": 14.862, "beta": 90.57}, "sites": [["Ba", "4e", 0.043, 0.2302, 0.2325], ["Ba", "4e", 0.2461, 0.6244, 0.01], ["Ba", "4e", 0.2543, 0.124, 0.9862], ["Ba", "4e", 0.4563, 0.5222, 0.239], ["As", "4e", 0.0251, 0.5128, 0.8284], ["As", "4e", 0.1178, 0.5518, 0.6701], ["As", "4e", 0.2387, 0.113, 0.4157], ["As", "4e", 0.266, 0.6358, 0.4248], ["As", "4e", 0.3949, 0.7037, 0.6785], ["As", "4e", 0.481, 0.7369, 0.8392]], "relaxed_in": "r²SCAN+rVV10", "before_relaxation": {"source": "a guess, made by putting other elements into another crystal's structure, and relaxing or resizing it with learned potentials", "space_group": "P2_1/c", "cell": {"a": 6.603, "b": 12.708, "c": 15.03, "beta": 90.49}, "sites": [["Ba", "4e", 0.0437, 0.2266, 0.2308], ["Ba", "4e", 0.2486, 0.6234, 0.0102], ["Ba", "4e", 0.2521, 0.1248, 0.9844], ["Ba", "4e", 0.4552, 0.5237, 0.2402], ["As", "4e", 0.0227, 0.5147, 0.8288], ["As", "4e", 0.1178, 0.5539, 0.6735], ["As", "4e", 0.2361, 0.1114, 0.4132], ["As", "4e", 0.2703, 0.6376, 0.4249], ["As", "4e", 0.3931, 0.7036, 0.6815], ["As", "4e", 0.4831, 0.7362, 0.8399]]}}, "notes_on_the_results": {"notes": ["Its formula gives only the ratio of its atoms. Judged by their distances, some form As6 groups.", "Through their 9 As, Ba1 and Ba4 each share faces with 6 Ba, edges with 7 Ba, and corners with 7 Ba. Through its 8 As, Ba2 shares faces with 6 Ba, edges with 5 Ba, and corners with 9 Ba. Through its 8 As, Ba3 shares faces with 4 Ba, edges with 7 Ba, and corners with 9 Ba.", "Learned potentials relaxed some other structures of this formula and put them higher, and DFT didn't calculate them, so one may still be lower. The nearest are in space groups P2/c and Immm, and are estimated to lie about 15 and 130 meV per atom higher.", "The relaxed crystal is itself among the listed phases, one built by analogy with a form of Ba₂Sb₃.", "No moments survive from a start with parallel spins.", "The band gap is indirect, from Γ to a point near k = (0.17, 0, 0.34). At their nearest, the two edges' k-points lie 0.22 Å⁻¹ apart. The least direct gap lies at Γ. Here k is in the reciprocal axes of the conventional cell.", "At its size, the gap in r²SCAN+rVV10 is typically 20 to 40% too narrow, by our tests, and can be under half the real one."], "on_the_method": {"known_error": "On compounds with a large volume per atom in our tests, it missed measured formation enthalpies by 0.06 eV per atom and volumes by 1.7% on average. Its competing phases and elements may have used any of our builds. Put on one zero, their energies agreed within 0.13 meV per atom in nine of ten, but about one magnetic run in fifty ended in another state."}}, "run_times": {"relaxation_and_ground_state": ["The learned potential PET-MAD, first guess at the structure, which DFT may not use (40 atoms): 12 s on 4 vCPUs (AMD EPYC).", "r²SCAN+rVV10 single point, 2 runs (40 atoms): 37 s (8 k-points, spin-polarised) and 44 s (45 k-points) on 16 vCPUs (Intel Xeon).", "r²SCAN+rVV10 relaxation (40 atoms, 16 k-points, 7 steps): 50 s on 16 vCPUs (Intel Xeon).", "r²SCAN+rVV10 single point with band energies, 3 runs (40 atoms, 20 k-points): from 67 s (bands at 10 k-points) to 99 s (bands at 54 k-points) on 16 vCPUs (Intel Xeon), summing to 4.2 min.", "Together these used 1.7 vCPU-hours."]}}